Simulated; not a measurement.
{"formula": "ZrO2", "space_group": "P4_2/nmc", "property": "point defect", "of": {"defect": "interstitial Al"}, "method": {"name": "DD-RSH-CAM supercell at one k-point, with the atoms relaxed from where r²SCAN left them after a search in PBEsol, and corrected for its size, with r²SCAN's changes of energy in a larger supercell of 144 atoms", "program": "VASP 6.6.1, with our DFT code for the band gap and the permittivities, and pydefect 0.10.1 for the correction", "known_error": "This sort of defect wasn't checked systematically, but donors' levels deeper than 0.1 eV were 0.4 eV from measured ones on average, and anion vacancies' 0.2 eV; those tests had no larger supercell and no relaxation in the hybrid. This method failed a later check on impurities of many sorts, though it would have passed without the cases in Ge. It missed 6 of 24 measured levels, and we allowed at most a fifth. With each missed one put at a band edge, it was off by 19% of the gap on average, and a guess of mid-gap by 28%. That leaves out 82 more, which it hadn't settled or hadn't been run for. Of the 17 in hosts other than Ge it missed 3, and was off by 14%, against that guess's 25%."}, "notes": ["Charges from +3 to +1 were calculated, in a supercell of 60 atoms whose images lie 9.6 Å apart. There, at one mean-value k-point, away from Γ, VASP relaxed nine defect structures with PBEsol, and then, with r²SCAN, the best at each charge that the defect held. A relaxation stops, often at its first step in the second functional, once it is predicted to gain under 4 meV more in the first or 8 meV in the second, and that gain is counted. One that runs out of steps may have up to 50 meV left. The size correction (after Kumagai and Oba) uses a static permittivity of 18 to 75 by axis.", "Each charge's spin was chosen at a k-point that splits degenerate levels, and in PBEsol unless another came close there, so a higher one may be the true one. Only its likeliest places were calculated, so a lower one may have been missed. Only the nearest neighbours are listed, so longer bonds may be left out.", "The remaining notes are on the crystal's structure and ground state.", "The gap in r²SCAN is typically 20 to 30% too narrow, by our tests."], "structure": {"origin_choice": 2, "cell": {"a": 3.601, "c": 5.228}, "sites": [["Zr", "2a", 0.75, 0.25, 0.75], ["O", "4d", 0.25, 0.25, 0.0532]], "relaxed_in": "r²SCAN", "starting_structure": "a calculated one from the Materials Project"}, "values": {"host_band_gap_eV": 6.66, "stable_charges": [3, 1, 0], "further_charges_may_be_stable": true, "transition_levels": [{"charges": "+3/+1", "above_valence_band_eV": 5.62, "below_conduction_band_eV": 1.04}, {"charges": "+1/0", "above_valence_band_eV": null, "below_conduction_band_eV": null}]}, "ground_state": {"method": "r²SCAN", "program": "our DFT code", "energy_above_hull_meV_per_atom": 27, "magnetic_order": "none"}, "notes_on_the_results": {"notes": ["VASP then relaxed the perfect cell and three of the defect's structures in DD-RSH-CAM, on the same lattice. The perfect cell's atoms moved by up to 0.02 Å, which gained 0.04 eV, and the defect's structures were given the same moves beforehand. The valence-band top is the perfect cell's highest level, moved by r²SCAN's step from its k-point to the true top. The gap of 6.66 eV is DD-RSH-CAM's by our DFT code on r²SCAN's structure, plus the 0.04 eV by which relaxing widened it at the cell's k-point. DD-RSH-CAM's share of exact exchange falls from 100% at short range to 20% at long range, which is the inverse of the crystal's electronic permittivity, and is half way between at 0.3 Å. Where a band edge is made of d levels whose shell isn't full, DD-RSH-CAM's gap can be far too wide: by 1 to 3 eV in the monoxides from MnO to NiO (Liu et al., 2020, J. Phys.: Condens. Matter 32, 015502). In our tests it is 0.7 eV too wide in TiO₂, whose shell is empty, and in LiCoO₂, whose cobalt has no moment, it is 6.5 eV where HSE06 gives 4.2.", "With r²SCAN, VASP also relaxed the states that are stable or nearly so in a larger supercell, of 144 atoms whose images lie 12.7 Å apart, and corrected them likewise. That changed their energies by −0.16 eV at +3, −0.15 eV at +2 and −0.18 eV at +1. DD-RSH-CAM wasn't run in that cell, and its energies at those charges are given the same changes.", "As the Fermi level rises through the gap, the defect's charge goes from +3 to +1, then 0. (+3/+1) lies 5.62 eV above the valence-band top and 1.04 eV below the conduction-band bottom. It takes more than one electron at once, but there the charge +2 lies 0.03 eV higher, so near that a negative U isn't shown. (+1/0) isn't settled: at a charge of 0, its electron might trap itself in so polar a crystal, and no distortion that would trap it was calculated. It isn't known whether the defect can turn negative.", "Counting from the valence-band top, the study from r²SCAN's energies, in HSE06's gap of 5.7 eV, has (+3/+2) at 4.86 eV; (+2/+1) at 5.05 eV; (+1/0) not settled. That puts (+3/+2) 0.85 eV and (+2/+1) 0.65 eV below HSE06's conduction-band bottom. That study's energy at a charge of +2 isn't plain r²SCAN's, whose self-interaction tends to spread a carrier. The trapped electron's energy is taken from its orbital, as calculated in the same structure without that carrier.", "At a charge of +3, it has 6 O at 1.84 to 1.97 Å. At a charge of +1, it has 6 O at 1.79 to 2.01 Å.", "The defect's own relaxation in DD-RSH-CAM gained 0.03 eV at +3, 0.03 eV at +2 and 0.05 eV at +1. With self-interaction taken out, the study in r²SCAN traps an electron 0.85 eV from the conduction-band bottom, at a charge of +2. Methods can differ by half an eV or more on such a carrier, even on one structure.", "The following capture's numbers are only for information, and aren't settled, since one of its two states isn't counted as stable. At a charge of +1 the defect can capture a hole from the valence-band top, which frees 5.60 eV. The atoms then move, by 15.1 amu^½ Å in mass-weighted distance, and give 0.93 eV to phonons, so the emission peaks at 4.67 eV. Of that relaxation, 0.17 eV is the correction for the cell's size, mostly for the ions' polarisation beyond it. The motion and its forces are only those within the cell. By the forces that set off that motion, the phonons' mean energy is 54 meV, and so the Huang–Rhys factor is 17. That makes the band 0.53 eV wide at half its height in the cold, and 0.60 eV at 300 K. The two states' parabolas cross 5.9 eV up, which is the classical barrier to capture without light. Any error in DD-RSH-CAM's gap passes into these energies. This capture is at the level (+2/+1), 5.60 eV above the valence-band top and 1.06 eV below the conduction-band bottom. That isn't among the levels above, since the state at a charge of +2 misses being stable by 0.03 eV where it comes nearest. In that state, with one unpaired electron and 77% of the atoms' spin on one Zr, it has 6 O at 1.82 to 2.03 Å.", "The functionals r²SCAN, HSE06 and DD-RSH-CAM agree that this defect can turn positive (a donor level), but not on its charges: in r²SCAN it is stable at a charge of +3, +2, +1 and 0; in HSE06 and DD-RSH-CAM at +3, +1 and 0. A level counts here however deep it is, and needn't dope the crystal. Further charges may be stable in each. The one level that can be compared is (+3/+1): HSE06 and DD-RSH-CAM put it 87% and 84% of the way up their gaps, and differ by 3% of the gap. Levels that aren't settled in r²SCAN, HSE06 or DD-RSH-CAM are left out of this comparison, and the functionals may differ more on those. These results aren't independent: each hybrid starts from r²SCAN's structures and spins and tries no other charge, and r²SCAN takes HSE06's band edges.", "Across a series of dopants between the atoms in this crystal, r²SCAN, HSE06 and DD-RSH-CAM mostly agree on the trend of the levels that all three give as values. Among 11 dopants, 33 pairs of those levels have the same charges and lie at least 5% of the gap apart in some functional, and all three put 28 of these pairs in the same order. That leaves out any level that one of them doesn't settle, on which they may agree less. On whether a dopant can turn positive, negative, both or neither anywhere in the gap, they agree for 10 of the 11 whose stable charges all three give.", "The remaining notes are on the crystal's structure and ground state.", "The crystal lies 27 meV per atom above another structure of this formula, a measured one (COD 2300296) in space group P2_1/c."]}, "run_times": {"this_property": ["Our DFT code, r²SCAN DFPT permittivity and Born charges with their ground state (6 atoms, 150 k-points, further k-points of its own for the field's response): 7 s on 4 vCPUs (AMD EPYC).", "Our DFT code, RPA@r²SCAN dielectric matrix at one q-point with its ground state (6 atoms, 8 k-points, 609 empty bands, 150 eV screening cutoff): 5 s on 4 vCPUs (AMD EPYC).", "Our DFT code, DD-RSH-CAM single point (6 atoms, 72 k-points): 10 s on 16 vCPUs (AMD EPYC).", "Our DFT code, DD-RSH-CAM's screened stand-in single point with band energies (6 atoms, 72 k-points, bands at 4 k-points): 15 s on 16 vCPUs (AMD EPYC).", "Our DFT code, r²SCAN single point (6 atoms, 150 k-points): 6 s on 4 vCPUs (Intel Xeon).", "Our DFT code, HSE06 single point with band energies (6 atoms, 72 k-points, bands at 4 k-points): 11 s on 16 vCPUs (AMD EPYC).", "Our DFT code, r²SCAN single point with band energies (6 atoms, 256 k-points, bands at 4 k-points): 9 s on 4 vCPUs (Intel Xeon).", "Our DFT code, r²SCAN DFPT Γ-point phonons, permittivity and Born charges with their ground state (6 atoms, 150 k-points, further k-points of its own for the field's response): 19 s on 4 vCPUs (AMD EPYC).", "pydefect, finite-size charge corrections, 25 runs: 2 to 4 s each on 4 vCPUs, summing to 67 s.", "Its runs, timed or not, include those on the perfect crystal, and the semilocal search for the defect's structures."]}}